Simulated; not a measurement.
{"formula": "Te", "space_group": "P3_121", "property": "relaxed structure and ground state", "method": {"name": "RPBE", "program": "dft", "in_general": "The crystal is relaxed with density functional theory in a plane-wave PAW code, using RPBE, a GGA functional, with spin. DFT starts from a learned potential's guess (PET-MAD or PET-OMat) where that lies near the starting structure, and from the starting structure too where the guess goes far. A few collinear magnetic orders are tried wherever a moment survives, and the relaxation keeps the starting symmetry unless such an order lowers it. All this is at 0 K, for perfectly ordered crystals, without zero-point energy, spin–orbit coupling, a Hubbard U or long-range dispersion forces.", "caveats": ["Spin–orbit coupling, which is left out, may narrow this gap. In our tests on 257 tellurides, pooled over methods from PBE and r²SCAN to hybrids and G₀W₀, it took 0.2 eV off the gap in the median, and up to 0.6."]}, "caution": "Some of these results are doubtful; see the notes after them.", "structure": {"cell": {"a": 6.556, "c": 5.763}, "sites": [["Te", "3a", 0.1753, 0, "1/3"]], "relaxed_in": "RPBE", "starting_structure": "a measured one from the Crystallography Open Database", "before_relaxation": {"space_group": "P3_121", "cell": {"a": 4.457, "c": 5.929}, "sites": [["Te", "3a", 0.2633, 0, "1/3"]]}}, "values": {"volume_Å3_per_atom": 71.51, "density_g_per_cm3": 2.96, "formation_energy_eV_per_atom": 0.0, "band_gap_eV": 1.52, "least_direct_gap_eV": 1.6, "magnetic_order": "none"}, "measured": ["Measured at an unlisted temperature: a = 4.457 Å and c = 5.929 Å (Cherin and Unger, Acta Crystallographica 23, 670, 1967; COD 2310839). The relaxed volume is 110.3% larger. In the measured cell, the relaxed fractional coordinates put every atom within 0.40 Å of its measured place."], "notes_on_the_results": {"notes": ["Relaxed Te: space group P3_121, 3 atoms in the primitive cell, 71.51 Å³ per atom, 2.96 g/cm³", "Neighbours: Te has 2 Te at 2.77 Å (103° apart).", "The strongest bonds, judged by their lengths, form chains, and the shortest contact between those is Te–Te at 5.29 Å.", "DFT ends in this structure from a learned potential's guess, which lay near the starting structure.", "Formation energy: 0.000 eV per atom, from trigonal Te (space group P3_121).", "Magnetism: no moments survive from a start with parallel spins.", "Band gap (RPBE): 1.52 eV, indirect, from a point near k = (0.33, 0.33, 0.33) to H. At their nearest, the two edges' k-points lie 0.18 Å⁻¹ apart. The least direct gap is 1.60 eV, at L. Spin–orbit coupling, which is left out, may narrow this gap. In our tests on 257 tellurides, pooled over methods from PBE and r²SCAN to hybrids and G₀W₀, it took 0.2 eV off the gap in the median, and up to 0.6. Here k is in the reciprocal axes of the conventional cell."], "on_the_method": {"caveats": ["Its layers, chains or molecules are all but unbound in this functional, so its volume probably depends on where the relaxation stopped."]}}, "run_times": {"this_calculation": ["RPBE single point (3 atoms, 100 k-points, spin-polarised): 4 s on 4 vCPUs (AMD EPYC).", "RPBE relaxation, 3 runs (3 atoms): from 6 s (5×5×5 k-mesh, 2 steps) to 21 s (240 k-points, 17 steps) on 4 vCPUs (Intel Xeon), summing to 34 s.", "RPBE single point with band energies, 3 runs (3 atoms, 48 k-points): from 5 s (bands at 12 k-points) to 7 s (bands at 59 k-points) on 4 vCPUs, summing to 18 s.", "Together these used 3.7 vCPU-minutes."]}}